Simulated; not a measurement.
{"formula": "TmN", "space_group": "Fm-3m", "property": "infrared spectrum", "method": {"name": "r²SCAN, from the harmonic vibrations at Γ and the Born charges", "program": "our DFT code", "known_error": "In our tests of r²SCAN on 200 measured infrared and Raman lines of 41 crystals, half of the frequencies were within 1.6% and nine in ten within 7%, soft ones worst, but no intensity was compared with a measurement; none of those tests used our PAW files with 4f in the core."}, "notes": ["In our runs in r²SCAN the transverse optical mode of such rare-earth nitrides was soft, and imaginary in LaN, NdN and SmN, whose measured structures are cubic. Other calculations also find cubic LaN unstable at 0 K, but stable at 500 K (Chen et al., arXiv:2104.12879). So the real mode may be much stiffer at room temperature, and any value that rests on it is doubtful.", "By symmetry, the optical modes are T1u, seen in infrared spectra alone.", "The lines are at their harmonic, transverse frequencies. Stability away from Γ wasn't calculated. Intensities are areas, averaged over directions and for a mole of the formula as it's written. A relative one has the largest as 100. Only the main shares of the kinetic energy are given.", "The remaining notes are on the crystal's structure and ground state.", "Tm is calculated as trivalent, with its 4f electrons held in the core, so their moment and levels are left out. Its PAW file is pslibrary's, regenerated with an added f projector that was set by agreement with VASP.", "Tm's empty 4f level may really lie below the conduction band, and narrow the gap."], "structure": {"cell": {"a": 4.783}, "sites": [["Tm", "4a", 0, 0, 0], ["N", "4b", 0.5, 0.5, 0.5]], "relaxed_in": "r²SCAN", "starting_structure": "a measured one from the Crystallography Open Database"}, "values": {"infrared_active_lines": 1, "strongest_line_cm-1": 197, "its_intensity_km_per_mol": 4200, "total_intensity_km_per_mol": 4200, "highest_polar_longitudinal_frequency_cm-1": 556, "lines": [{"frequency_cm-1": 197, "symmetry": "T1u", "relative_intensity": 100, "raman_active": false, "kinetic_energy": "N 92%"}]}, "ground_state": {"method": "r²SCAN", "program": "our DFT code", "energy_above_hull_meV_per_atom": 0, "magnetic_order_without_4f_moments": "none"}, "notes_on_the_results": {"notes": ["The Born charges, as means over directions and each element's atoms, are 4.31 for Tm and −4.31 for N. A flat surface's strongest phonon polariton, at which the permittivity is −1, lies at 533 cm⁻¹.", "The remaining notes are on the crystal's structure and ground state.", "At its size, the gap in r²SCAN is typically 20 to 40% too narrow, by our tests, and can be under half the real one."]}, "run_times": {"this_property": ["Our DFT code, r²SCAN DFPT Γ-point phonons, permittivity and Born charges with their ground state (2 atoms, 9×9×9 k-mesh, 12×12×12 k-mesh for the field's response in a reduced basis, 16×16×16 k-mesh for the sum of the electric susceptibility): 21 s on 4 vCPUs (Intel Xeon Gold 6455B)."]}}